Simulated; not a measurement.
{"formula": "Ca2ScSbO6", "space_group": "P2_1/c", "property": "point defect", "of": {"defect": "Ca on Sc's site"}, "method": {"name": "r²SCAN supercell at one k-point, searched from several starting structures in PBEsol, corrected for its size, and set against HSE06's band edges", "program": "VASP 6.6.1, with our DFT code for the band edges and the permittivity, and pydefect 0.10.1 for the correction", "known_error": "This sort of defect wasn't checked systematically, but donors' levels deeper than 0.1 eV were 0.4 eV from measured ones on average, and anion vacancies' 0.6 eV, and localised holes were up to 0.8 eV too deep; formation energies were 0.5 eV off for Schottky and Frenkel pairs, nearly all in halides, and a like calculation of neutral oxygen vacancies was 0.8 eV off."}, "notes": ["Charges from +3 to −1 were calculated, in a supercell of 80 atoms whose images lie 11.0 Å apart. There, at one mean-value k-point, away from Γ, VASP relaxed 19 defect structures with PBEsol, and then, with r²SCAN, the best at each charge that the defect held. A relaxation stops, often at its first step in the second functional, once it is predicted to gain under 4 meV more in the first or 8 meV in the second, and that gain is counted. One that runs out of steps may have up to 50 meV left. The size correction (after Kumagai and Oba) uses a static permittivity of 16 to 21 by axis.", "This Ca has no valence electron left to give once the defect's charge is −1, so at +1 the further holes are on the host's atoms. Only the nearest neighbours are listed, so longer bonds may be left out. HSE06 often makes so wide a gap too narrow, by a few tenths of an eV or, in the widest, by over 2 eV, so levels may lie further from one edge or both than is given, and one just inside the true gap may be missed. The edges' error also passes into the formation energies of charged states, and of those with a shallow or localised carrier.", "The remaining notes are on the crystal's structure and ground state.", "The gap in r²SCAN is typically 20 to 30% too narrow, by our tests."], "caution": "Some of these results are doubtful; see the notes after them.", "values": {"host_band_gap_eV": 5.78, "stable_charges": [1, 0, -1], "transition_levels": [{"charges": "+1/0", "above_valence_band_eV": null, "below_conduction_band_eV": null}, {"charges": "0/-1", "above_valence_band_eV": 1.07, "below_conduction_band_eV": 4.71, "kind": "hole localised at the defect"}], "formation_energy_with_fermi_level_at_valence_band_top_eV": {"+1": 1.57, "0": 1.6, "-1": 2.67}, "formation_energy_with_fermi_level_in_mid_gap_eV": -0.22, "growth_for_these_energies": {"favours_the_defect": "most", "chemical_potentials_from_elements_at_0_K_eV": {"Ca": -5.34, "Sc": -8.6}, "in_equilibrium_with": ["O₂ gas at 1000 K and 1 bar", "solid CaO from the Materials Project", "solid Ca₂Sb₂O₇ from the Materials Project"]}, "opposite_growth": {"chemical_potentials_from_elements_at_0_K_eV": {"Ca": -4.67, "Sc": -6.08}, "in_equilibrium_with": ["elemental Sb", "solid Ca₂Sb₂O₇ from the Materials Project", "solid Sc₂O₃ from the Materials Project"], "adds_to_formation_energy_eV": 1.84}, "unpaired_electrons": {"+1": 0, "0": 1, "-1": 0}, "capture_of_a_carrier": {"charge_before": 0, "captures": "electron", "zero_phonon_line_eV": 4.71, "relaxation_energy_eV": 1.38, "mean_phonon_energy_meV": 58, "huang_rhys_factor": 23.7, "classical_barrier_to_nonradiative_capture_eV": 2.01, "emission_peak_if_radiative_eV": 3.33, "emission_width_at_300_K_eV": 0.74}}, "structure": {"cell": {"a": 5.49, "b": 5.643, "c": 9.582, "beta": 124.96}, "sites": [["Ca", "4e", 0.2624, 0.05, 0.7497], ["Sc", "2a", 0, 0, 0], ["Sb", "2d", 0.5, 0, 0.5], ["O", "4e", 0.1615, 0.0329, 0.2574], ["O", "4e", 0.2583, 0.6974, 0.049], ["O", "4e", 0.3582, 0.211, 0.0519]], "relaxed_in": "r²SCAN", "starting_structure": "a calculated one from the Materials Project"}, "ground_state": {"method": "r²SCAN", "program": "our DFT code", "energy_above_hull_meV_per_atom": 0, "magnetic_order": "none"}, "notes_on_the_results": {"notes": ["Aligned by the mean electrostatic potential, HSE06's valence-band top lies 0.78 eV below r²SCAN's, and its conduction-band bottom 0.46 eV above r²SCAN's, whose gap is 4.54 eV with the supercell's settings. These values leave out spin–orbit coupling, which hardly changes the ground state's gap. Unless it is said below, a deep level stays put while those edges move, so its depth changes by that edge's shift.", "The level (+1/0) isn't settled, since if the localised hole comes out too deep, it comes out too near the valence band. The crossing (+1/−1) doesn't depend on that, and lies 0.55 eV above the valence-band top. At the level (0/−1) the hole is localised on a pair of O that were 2.73 Å apart. Its energy is taken from the orbital that it empties, in the distorted cell with that orbital filled, since r²SCAN would spread it out, and moves with the valence-band top from r²SCAN to HSE06.", "At a charge of −1, it has 6 O at 2.22 Å, where Sc had 6 O at 2.10 Å. At a charge of +1, it has 6 O at 2.13 to 2.24 Å, where Sc had 6 O at 2.10 Å, and one O atom has moved 1.1 Å off its site, and two O have formed a bond of 1.51 Å. At a charge of 0 the defect has the localised hole. It is shared by two O, which close from 2.73 to 2.35 Å and hold 50% and 38% of its orbital.", "At a charge of 0 the defect can capture an electron from the conduction-band bottom, which frees 4.71 eV. The atoms then move, by 2.6 amu^½ Å in mass-weighted distance, and give 1.38 eV to phonons, so the emission peaks at 3.33 eV. Of that relaxation, 0.37 eV is the correction for the cell's size, mostly for the ions' polarisation beyond it. The motion and its forces are only those within the cell. By the forces that set off that motion, the phonons' mean energy is 58 meV, and so the Huang–Rhys factor is 24. That makes the band 0.67 eV wide at half its height in the cold, and 0.74 eV at 300 K. The two states' parabolas cross 2.0 eV up, which is the classical barrier to capture without light. Any error in HSE06's gap passes into these energies. Stiff modes rule the phonons' mean energy, so the Huang–Rhys factor is a lower bound. The electron is taken from its band's edge, though by this method it first traps itself in this crystal, by 0.60 eV, which would lower the zero-phonon line by as much. In our tests in GaN, this method's emission peaks were 0.15 to 0.9 eV too low.", "By this method a hole also traps itself in the perfect crystal, by 0.64 eV, so no more than the rest of its depth binds it to the defect.", "These numbers aren't settled, and are only for information. Counted from the valence-band top, the runs put the level (+1/0) at 0.03 eV.", "O₂ is taken as no richer than at 1000 K and 1 bar, and all else is at 0 K. With the Fermi level less than 3.11 eV below the conduction-band bottom its energy is below zero, so it would form until it had pushed the Fermi level back."]}, "run_times": {"this_property": ["Our DFT code, r²SCAN single point (20 atoms, 36 k-points): 13 s on 4 vCPUs (AMD EPYC).", "Our DFT code, HSE06 single point with band energies (20 atoms, 24 k-points, bands at 1 k-point): 56 s on 16 vCPUs (AMD EPYC).", "Our DFT code, r²SCAN single point with band energies (20 atoms, 72 k-points, bands at 4 k-points): 20 s on 4 vCPUs (AMD EPYC).", "Our DFT code, r²SCAN DFPT Γ-point phonons, permittivity and Born charges with their ground state (20 atoms, 36 k-points, further k-points of its own for the field's response): 42 s on 16 vCPUs (AMD EPYC).", "pydefect, finite-size charge corrections, 24 runs: 2 to 4 s each on 4 vCPUs, summing to 62 s.", "Its runs, timed or not, include those on the perfect crystal, and any on an element, but not those behind its hull of competing phases."]}}